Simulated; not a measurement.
{"formula": "C5H12BrNO", "space_group": "P2_1/m", "property": "relaxed structure and formation energy", "method": {"name": "r²SCAN+rVV10", "program": "dft", "known_error": "On molecular and organic crystals with hydrogen in our tests, none with a Hubbard U, it put 14 formation energies 0.1 eV per atom below their measured enthalpies, and made volumes 5% too small, on average. Its competing phases and elements may have used any of our builds. Put on one zero, their energies agreed within 0.13 meV per atom in nine of ten, but about one magnetic run in fifty ended in another state."}, "notes": ["The hull is built from a list of measured and predicted phases of these elements, in the same method. Most of those were relaxed by a learned potential and then loosely by DFT, which in a few left the potential's cell as it was.", "The formation energy leaves out zero-point energy, which matters with so much hydrogen, and in our tests those of compounds rich in N–H bonds lay 0.06 to 0.19 eV per atom below their measured enthalpies.", "The cohesive energy is relative to free atoms, and not to free molecules.", "An organic compound can lie far above the hull and still keep, since its bonds change only over high barriers.", "The groups are judged by their atoms' distances, and leave out bonds to metals.", "A label such as C1 counts that element's sites, in the structure's order.", "The formation energy is relative to graphite, H₂ molecules, O₂ molecules, N₂ molecules and solid Br₂.", "Our list of phases has no other structure of this formula, so none was compared.", "In a crystal of molecules, the gap in r²SCAN+rVV10 was typically 35 to 45% narrower than by G₀W₀ in our tests."], "structure": {"cell": {"a": 7.216, "b": 7.213, "c": 7.3, "beta": 92.77}, "sites": [["C", "2e", 0.0567, 0.25, 0.197], ["C", "4f", 0.2399, 0.5795, 0.8255], ["C", "4f", 0.442, 0.5891, 0.7799], ["H", "2e", 0.0627, 0.25, 0.0481], ["H", "2e", 0.8547, 0.25, 0.3872], ["H", "4f", 0.1216, 0.1254, 0.2548], ["H", "4f", 0.1694, 0.0393, 0.7608], ["H", "4f", 0.2246, 0.5752, 0.9737], ["H", "4f", 0.4545, 0.5908, 0.6305], ["H", "4f", 0.4842, 0.5321, 0.1654], ["O", "2e", 0.4715, 0.25, 0.1418], ["N", "2e", 0.8586, 0.25, 0.2431], ["Br", "2e", 0.8411, 0.25, 0.6794]], "relaxed_in": "r²SCAN+rVV10", "before_relaxation": {"source": "a measured one from the Crystallography Open Database", "space_group": "P2_1/m", "cell": {"a": 7.328, "b": 7.417, "c": 7.393, "beta": 92.72}, "sites": [["C", "2e", 0.0464, 0.25, 0.2052], ["C", "4f", 0.2434, 0.5854, 0.8149], ["C", "4f", 0.4418, 0.5939, 0.7671], ["H", "2e", 0.0534, 0.25, 0.0766], ["H", "2e", 0.8493, 0.25, 0.375], ["H", "4f", 0.1058, 0.1449, 0.2545], ["H", "4f", 0.1864, 0.019, 0.7604], ["H", "4f", 0.2359, 0.5765, 0.9438], ["H", "4f", 0.4478, 0.5968, 0.6377], ["H", "4f", 0.4946, 0.5116, 0.1894], ["O", "2e", 0.4732, 0.25, 0.1601], ["N", "2e", 0.8524, 0.25, 0.2535], ["Br", "2e", 0.8453, 0.25, 0.6862]]}}, "values": {"formation_energy_eV_per_atom": -0.281, "energy_above_hull_meV_per_atom": 155, "cohesive_energy_eV_per_atom": 4.07, "band_gap_eV": 5.46, "gap_is_direct": false, "least_direct_gap_eV": 5.52, "density_g_per_cm3": 1.59, "volume_Å3_per_atom": 9.49, "magnetic_order": "none", "covalent_groups_of_non_metals_per_formula_unit": {"C5H12NO": 1}, "dimensions_of_bonding": 0, "is_polar": false, "nearest_neighbours_Å": {"H–N": 1.05, "C–H": 1.09, "C–O": 1.42, "H–Br": 2.14}, "neighbours": {"C1": "3 H at 1.09 Å and 1 N at 1.48 Å", "C2": "2 H at 1.09 Å (110° apart), 1 N at 1.49 Å and 1 C at 1.51 Å (N–C–C 110°)", "C3": "2 H at 1.09 and 1.10 Å (108° apart), 1 O at 1.42 Å and 1 C at 1.51 Å (O–C–C 111°)", "H1, H3, H4, H5, H6 and H7": "1 C at 1.09 to 1.10 Å", "H2": "1 N at 1.05 Å, facing 1 Br at 2.14 Å (N–H···Br 179°)", "O": "2 C at 1.42 Å (109° apart)", "N": "1 H at 1.05 Å and 3 C (1 at 1.48 and 2 at 1.49 Å)", "Br": "1 H at 2.14 Å"}, "lowest_mixture_of_other_formulas": [{"formula": "CH4", "space_group": "I-43m", "share_of_atoms": 0.375, "formation_energy_eV_per_atom": -0.258, "structure_is_from": "the Materials Project"}, {"formula": "NH4Br", "space_group": "P-43m", "share_of_atoms": 0.3, "formation_energy_eV_per_atom": -0.6, "structure_is_from": "the Materials Project"}, {"formula": "C", "share_of_atoms": 0.175}, {"formula": "H2O", "space_group": "R-3", "share_of_atoms": 0.15, "formation_energy_eV_per_atom": -1.067, "structure_is_from": "the Materials Project"}], "energy_above_that_mixture_meV_per_atom": 155}, "measured": ["Measured at an unlisted temperature: a = 7.328 Å, b = 7.417 Å, c = 7.393 Å and β = 92.72° (Yao, Acta Crystallographica E, 2010; COD 2226236). The relaxed volume is 5.5% smaller. In the measured cell, the relaxed fractional coordinates put every atom but H within 0.14 Å of its measured place, and every H within 0.25 Å. A measured place of H is often rough, above all where it was found with X-rays, which hardly see H and put it too near the atom that it is bonded to.", "Measured: volume 10.03 Å³/atom (293 K, diffraction)."], "notes_on_the_results": {"notes": ["DFT reaches this structure both by itself and after a learned potential has taken the relaxation's first steps. No distortion of lower symmetry was looked for, except any that an order of spins or orbitals brings, so the crystal may be unstable against one.", "Its volume ends 5% smaller than in the measured structure from which it began. The calculation leaves out thermal and zero-point expansion.", "The strongest bonds, judged by their lengths, form separate C₅H₁₂ON groups and single Br atoms, and the shortest contact between those is H–Br at 2.14 Å. Between atoms other than H it is C–O at 3.04 Å.", "The relaxed crystal is itself among the listed phases, and the Materials Project or the COD lists a sample in its space group.", "No moments survive from a start with parallel spins.", "The band gap is indirect, from a point near k = (0.5, 0.33, −0.5) to Γ. The least direct gap lies at Γ. Here k is in the reciprocal axes of the conventional cell."]}, "run_times": {"relaxation_and_ground_state": ["The learned potential PET-MAD, first guess at the structure, which DFT may not use (40 atoms): 17 s on 4 vCPUs (AMD EPYC).", "r²SCAN+rVV10 single point, 2 runs (40 atoms, spin-polarised): 8 s (3×3×3 k-mesh) and 9 s (24 k-points) on 16 vCPUs (AMD EPYC).", "r²SCAN+rVV10 relaxation, 4 runs (40 atoms): from 8 s (3×3×3 k-mesh, 6 steps) to 20 s (3×3×3 k-mesh, 10 steps) on 16 vCPUs (AMD EPYC), summing to 53 s.", "r²SCAN+rVV10 single point with band energies, 2 runs (40 atoms, 36 k-points): 8 s (bands at 47 k-points) and 8 s (bands at 25 k-points) on 16 vCPUs (AMD EPYC).", "Together these used 24 vCPU-minutes."]}}